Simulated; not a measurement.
{"formula": "Ba3HfSn2O9", "space_group": "P-3m1", "property": "Seebeck coefficient against doping and temperature", "of": {"carriers": "holes"}, "method": {"name": "Boltzmann equation at a constant relaxation time, on r²SCAN's bands with spin–orbit coupling", "program": "The DFT code and BoltzTraP2 26.3.1", "known_error": "In our only tests with gaps over 1 eV in r²SCAN, on three oxides and TiCoSb, whose gaps reach 2.2 eV, it fell short of all 14 measured coefficients, typically by a third."}, "notes": ["BoltzTraP2 interpolated the bands from 166 k-points that symmetry leaves distinct, and misses further points near the edges by about 2 meV.", "Each mass is that of one parabolic band with as many holes and the same conductivity or Seebeck coefficient.", "The values without an axis are for grains of all orientations side by side.", "While one sign of carrier conducts, the coefficient depends on how the relaxation time changes with energy, and not on its length. The second set of values has scattering in proportion to the density of states, which in doped crystals missed measurements by more, nearly always falling short, and sometimes had the wrong sign.", "Doping only moves the Fermi level in the static crystal's bands, which is crude at 10²¹ per cm³. Phonon drag and polarons are left out, and whether the crystal can be so doped or so heated isn't calculated.", "The remaining notes are on the crystal's structure and ground state.", "The gap in r²SCAN is typically 20 to 30% too narrow, by our tests."], "caution": "Some of these results are doubtful; see the notes after them.", "structure": {"cell": {"a": 5.862, "c": 7.181}, "sites": [["Ba", "1a", 0, 0, 0], ["Ba", "2d", "1/3", "2/3", 0.3303], ["Hf", "1b", 0, 0, 0.5], ["Sn", "2d", "1/3", "2/3", 0.833], ["O", "3e", 0.5, 0, 0], ["O", "6i", 0.1671, 0.8329, 0.6673]], "relaxed_in": "r²SCAN", "starting_structure": "a calculated one from the Alexandria database"}, "values": {"net_doping_per_cm3": [1e+18, 1e+19, 1e+20, 1e+21], "seebeck_coefficient_microvolt_per_K": {"300 K": [738, 540, 343, 156], "600 K": [802, 604, 405, 208], "900 K": [836, 638, 440, 242]}, "seebeck_coefficient_with_scattering_by_density_of_states_microvolt_per_K": {"300 K": [679, 482, 290, 132], "600 K": [772, 574, 377, 185], "900 K": [808, 610, 412, 214]}, "seebeck_coefficient_by_axis_microvolt_per_K": {"a": {"300 K": [739, 541, 344, 156], "600 K": [803, 605, 406, 209], "900 K": [838, 640, 442, 244]}, "c": {"300 K": [737, 539, 342, 155], "600 K": [800, 602, 403, 205], "900 K": [832, 634, 435, 237]}}, "conductivity_over_relaxation_time_1e18_per_ohm_m_s": {"300 K": [0.014, 0.14, 1.4, 14], "600 K": [0.012, 0.12, 1.2, 12], "900 K": [0.011, 0.11, 1.1, 10]}, "conductivity_over_relaxation_time_by_axis_1e18_per_ohm_m_s": {"a": {"300 K": [0.014, 0.14, 1.4, 14], "600 K": [0.013, 0.13, 1.3, 12], "900 K": [0.011, 0.11, 1.1, 11]}, "c": {"300 K": [0.014, 0.14, 1.4, 13], "600 K": [0.012, 0.12, 1.2, 12], "900 K": [0.01, 0.1, 1.0, 9.8]}}, "fermi_level_below_the_valence_band_top_eV": {"300 K": [-0.15, -0.09, -0.03, 0.05], "600 K": [-0.36, -0.24, -0.12, 0.01], "900 K": [-0.59, -0.41, -0.23, -0.04]}, "conductivity_mass_in_electron_masses": {"300 K": [2.0, 2.0, 2.0, 2.1], "600 K": [2.3, 2.3, 2.3, 2.3], "900 K": [2.6, 2.6, 2.6, 2.7]}, "seebeck_mass_in_electron_masses": {"300 K": [6.7, 6.7, 6.7, 6.5], "600 K": [5.5, 5.5, 5.4, 5.1], "900 K": [4.7, 4.7, 4.7, 4.6]}, "highest_power_factor_over_relaxation_time_1e10_W_per_m_K2_s": {"300 K": 33, "600 K": 52, "900 K": 60}, "doping_at_that_power_factor_per_cm3": {"300 K": 1e+21, "600 K": 1e+21, "900 K": 1e+21}, "seebeck_coefficient_at_that_power_factor_microvolt_per_K": {"300 K": 159, "600 K": 208, "900 K": 242}, "gap_of_these_bands_eV": 3.37}, "ground_state": {"method": "r²SCAN", "program": "dft", "energy_above_hull_meV_per_atom": 0, "magnetic_order": "none"}, "notes_on_the_results": {"notes": ["The bands have a gap of 3.37 eV, against a gap of 3.37 eV without spin–orbit coupling.", "Within 0.3 eV of their top, the valence bands have maxima at A (one valley, shared by 2 bands) and at A (one valley, 0.02 eV lower). Valleys with a barrier of under 15 meV between them count as one.", "The highest power factor is sought among the dopings of 10¹⁷ to 10²¹ per cm³ that give the coefficient the carriers' own sign, and leave the Fermi level within 0.5 eV of the gap. At 600 and 900 K it is still rising at one of those limits."]}, "run_times": {"this_property": ["r²SCAN+SOC single point with band energies, 3 runs (15 atoms, 4×4×4 k-mesh): from 11 s (bands at 16 k-points) to 54 s (bands at 155 k-points) on 16 vCPUs (Intel Xeon), summing to 96 s.", "BoltzTraP2, band interpolation and Boltzmann transport (15 atoms, 15 bands, 166 irreducible k-points): 5 s on 4 vCPUs (AMD EPYC).", "BoltzTraP2, band interpolation and search for valleys (15 atoms, 15 bands, 166 irreducible k-points): 3 s on 4 vCPUs (AMD EPYC).", "Together these used 26 vCPU-minutes."]}}